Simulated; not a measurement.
{"formula": "Fe3Ge", "space_group": "Fm-3m", "property": "magnetic ground state among collinear orders", "method": {"name": "r²SCAN", "program": "dft", "known_error": "On metals of V to Ni other than oxides and halides in our tests, it told rightly whether a magnet has a net moment or is an antiferromagnet in 82 of 96, made strong magnets' net moments 14% too large on average, and gave moments to 13 of 22 that have no magnetic order."}, "notes": ["The moments are spins alone, and a site's is that within a sphere whose radius is about 0.4 of its atom's shortest bond.", "A label such as Fe1 counts that element's sites, in the structure's order.", "Moments that are too large can reverse the polarisation's sign, as they do in iron.", "A real form can lie above another if it is made at high pressure or temperature. DFT can also misrank two forms, as r²SCAN puts rutile above anatase, and hcp Co above bcc.", "r²SCAN puts the magnetic metals Cr, Fe and Co too low in energy beside many of their compounds, so one that has been made can seem unstable, most of all where that element is among its competing phases.", "In our tests r²SCAN made most magnetic metals' net moments too large, a few by over half. A weak moment can be several times too large, and even a large one may not be real."], "caution": "Some of these results are doubtful; see the notes after them.", "structure": {"cell": {"a": 5.753}, "sites": [["Fe", "4a", 0, 0, 0], ["Fe", "8c", 0.25, 0.25, 0.25], ["Ge", "4b", 0.5, 0.5, 0.5]], "relaxed_in": "r²SCAN", "starting_structure": "a calculated one from the Materials Project"}, "values": {"magnetic_order": "ferromagnetic", "kind_of_order_is_decided_in_this_method": true, "net_moment_μB_per_formula_unit": 7.18, "magnetisation_T": 1.76, "site_moments_μB": {"Fe1": 2.71, "Fe2": 2.41, "Ge": -0.06}, "spin_polarisation_at_fermi_level_percent": -47, "list_of_orders": [{"order": "parallel spins", "energy_meV_per_magnetic_atom": 0}, {"order": "spins opposed in 1/4 of the Fe1–Fe2 pairs at 2.49 Å and 1/3 of the Fe2–Fe2 pairs at 2.88 Å", "energy_meV_per_magnetic_atom": 75}, {"order": "spins opposed in 1/4 of the Fe1–Fe2 pairs at 2.49 Å and half of the Fe2–Fe2 pairs at 2.88 Å", "energy_meV_per_magnetic_atom": 108}, {"order": "spins opposed in all of the Fe1–Fe2 pairs at 2.49 Å and none of the Fe2–Fe2 pairs at 2.88 Å", "energy_meV_per_magnetic_atom": 420}]}, "measured": ["Measured: saturation moment per atom 1.323 μB (saturation magnetisation)."], "ground_state": {"method": "r²SCAN", "program": "dft", "energy_above_hull_meV_per_atom": 65}, "notes_on_the_results": {"notes": ["By their coarse meshes of k-points, the list's energies can be several meV off.", "The polarisation is averaged over about 0.1 eV, and is negative since it favours the minority spin.", "In a separate calculation of its elastic constants at 0 K, a strain lowered the structure's energy, so it came out mechanically unstable. These values are for it undistorted.", "The crystal lies 65 meV per atom above another structure of this formula, one from the Materials Project in space group Pm-3m.", "This is the lowest state found from nine collinear starts. The list's distances and energies, per Fe, are from rougher runs with fewer k-points, on the structure relaxed from parallel spins. With the two compared states relaxed and with the full k-points, the best other state of short period lies 96 meV per Fe higher. An order that turns over less often, as with two layers up and two down, lies closer to parallel spins, at +38 meV per Fe with the full k-points, but isn't counted as the best other state. The list leaves out further states, from +151 up."]}}